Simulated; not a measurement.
{"material": "amorphous SiO₂/largely crystalline HfO₂ with an oxide layer of 50% Al and 50% Po", "family": "dipole layers between amorphous silica and largely crystalline hafnia", "design": {"dopant": "Al", "codopant": "Po", "share": 50}, "added_cations_1e14_per_cm2": {"Al": 3.63, "Po": 3.63}, "method": "Learned potentials made this structure. NEP89 quenched the two films, and PET-MAD relaxed them, and then, with every mass set to 25 u, melted the middle of the stack at 5000 K, held it at 3200 K for 4.5 ps, cooled it to 1400 K in 9 ps and then to 100 K, and relaxed it. r²SCAN at 500 eV (PAW, Γ point, dipole correction) then relaxed it for up to 12 steps, towards 0.12 eV/Å. Atoms tagged 0 stayed where the potentials put them, and those tagged 2 moved as one body. The undoped stacks' and crystalline oxides' values were calculated beforehand in the DFT code, with the same PAW files. A threshold shift is the vacuum step of a blank, which is the same stack with a layer of HfO₂, less this stack's.", "check_against_measurements": "This method missed its check: for six elements, differences between mean shifts were 0.32 V off, where 0.25 was allowed and predicting no change gives 0.44. That supports a large change's direction, and not its size. The other quantities are unchecked. Measured with Al alone, in other stacks: +40 mV for each 10¹⁴/cm² (Suarez-Segovia et al., IEEE Electron Device Letters), and +0.12 V for 0.56 nm of its oxide (Zheng et al., IEEE Transactions on Electron Devices, 2022). No measured shift was compared for Po.", "limits": "There is no silicon channel, gate metal or fixed charge, and the layer was put at the interface by hand. The potentials have no explicit long-range electrostatics. PET-MAD's energies favour large dipoles more than r²SCAN's do, so it probably exaggerates differences between layers. The slab's free faces can set its gap. The melt's height is fixed by an assumed volume for each oxide, which the added thickness mostly repeats.", "note": "This is one small glass. Its step scatters from glass to glass by 0.6 to 1.2 V, depending on the layer, so only the mean of many is a prediction. A state's shares are as the DFT code divides it among the atoms, and another division would give other shares.", "zero_of_the_shifts": "The blank only adds HfO₂ to HfO₂, which should shift nothing, yet its vacuum step lies 0.26 ± 0.05 V from that of the stack with no layer, for an unknown cause. So the zero of these shifts is unsure by about that much, and those from the blank were mostly more negative than the measured ones.", "threshold_shift_of_all_cells_V": {"mean": -0.625, "standard_error": 0.078, "cells": 123, "mean_from_the_stack_with_no_layer": -0.358}, "r2SCAN": {"vacuum_step_hafnia_less_silica_eV": -1.272, "slab_gap_eV": 1.993, "highest_filled_state_shares": {"O": 0.94, "Si": 0.02, "Hf": 0.03, "Al": 0.01, "Po": 0.0}, "lowest_empty_state_shares": {"O": 0.49, "Si": 0.0, "Hf": 0.07, "Al": 0.0, "Po": 0.43}, "threshold_shift_V": 0.538, "largest_force_left_eV_per_angstrom": 0.107, "dopants": {"Al": {"effective_coordination_number": 4.56, "oxygen_bond_angstrom": 1.819, "share_of_its_oxygens_on_Si": 0.32, "share_of_its_oxygens_on_Hf": 0.68}, "Po": {"effective_coordination_number": 4.04, "oxygen_bond_angstrom": 2.104, "share_of_its_oxygens_on_Si": 0.18, "share_of_its_oxygens_on_Hf": 0.82}}, "Si_O_Si_bridges": 42, "oxygens_on_one_Si": 12, "O_O_bonds": 0}, "structure_from_the_learned_potentials": {"cell_angstrom": [10.5, 10.5, 29.0], "elements": "O O Si O O O O O O O Si O O O Si Si O O Si Si O O Si Si O O Si O Si Si O Si Si Si Si Si O Si Si O Si O Si O O O O O Si O O O O O O Si O O O O O O O Si O O Si O O O O O O Hf Hf Hf O O O Hf O O O O O Hf O O O Hf Hf Hf O O O Hf O O O O O Hf O O O O O O O Hf O O O O Hf O Hf O O Hf Hf O O O Hf O O O O O Hf O Hf Hf Hf Hf O Hf O O O Hf O Hf O O O O O Al O O O Al Po O O O Po Po O Al O O Al Po", "tags": "1010001011010010111101101000001110001111111110101111000010000010000101112211222121112211111212222121121221212212111112122111222222211112111222211111111111111111111111", "positions_angstrom": [[8.764, 8.658, 10.006], [10.096, 2.97, 6.022], [3.257, 8.788, 13.56], [10.276, 7.886, 8.145], [8.275, 9.634, 7.501], [0.673, 5.413, 7.263], [0.16, 3.943, 10.71], [6.567, 9.819, 5.356], [1.096, 6.28, 9.69], [9.692, 10.03, 11.889], [7.968, 6.648, 6.37], [6.488, 6.465, 13.381], [10.433, 0.871, 7.566], [6.603, 4.826, 8.362], [6.684, 7.014, 11.86], [10.237, 1.318, 6.011], [4.102, 3.564, 13.666], [7.162, 3.942, 19.894], [5.549, 2.755, 13.552], [1.445, 4.929, 10.47], [8.426, 7.992, 5.515], [3.469, 2.046, 10.894], [4.911, 8.556, 16.192], [3.906, 7.888, 7.92], [5.826, 8.288, 11.384], [9.047, 0.356, 5.387], [1.273, 0.52, 8.397], [5.052, 3.951, 6.541], [8.095, 9.594, 5.888], [8.754, 8.41, 8.453], [5.84, 3.076, 10.411], [4.654, 9.249, 10.804], [3.034, 2.702, 9.502], [2.573, 0.771, 5.857], [4.541, 2.48, 6.992], [5.128, 10.182, 6.022], [0.242, 7.636, 11.917], [10.426, 0.754, 11.081], [9.459, 8.474, 11.479], [8.202, 7.657, 12.164], [6.659, 4.431, 9.99], [5.255, 0.211, 10.337], [5.072, 1.72, 10.972], [2.674, 4.263, 9.67], [0.184, 4.289, 16.729], [2.347, 10.496, 7.293], [5.031, 0.468, 20.256], [4.578, 6.407, 7.772], [9.408, 3.233, 9.94], [4.545, 8.766, 14.613], [6.383, 5.832, 10.79], [8.15, 4.059, 10.437], [7.896, 7.128, 7.94], [5.435, 1.147, 6.704], [3.135, 2.264, 6.196], [9.962, 4.317, 6.984], [5.866, 2.024, 14.959], [4.354, 2.448, 8.598], [2.32, 7.533, 7.682], [6.473, 6.124, 6.013], [8.878, 5.3, 6.26], [1.109, 0.936, 5.176], [4.048, 8.525, 9.444], [0.96, 6.769, 8.157], [9.624, 3.639, 8.43], [4.681, 8.892, 6.907], [5.628, 5.337, 7.164], [1.776, 2.025, 8.804], [3.78, 10.468, 5.098], [4.693, 7.285, 20.311], [9.344, 1.649, 10.192], [0.852, 10.449, 9.875], [5.824, 5.674, 21.892], [7.078, 2.172, 23.473], [10.32, 6.053, 16.026], [8.872, 0.32, 17.815], [8.547, 5.676, 22.078], [5.824, 2.173, 21.891], [5.786, 0.423, 23.848], [0.794, 2.383, 16.482], [5.785, 7.429, 23.848], [1.822, 0.468, 19.949], [6.614, 3.786, 13.019], [0.633, 5.709, 14.211], [0.532, 3.925, 23.84], [9.663, 7.424, 22.366], [2.035, 2.577, 18.474], [4.921, 10.064, 16.891], [7.232, 1.497, 18.352], [6.023, 2.349, 19.766], [0.732, 9.233, 19.776], [7.081, 9.171, 23.473], [6.428, 7.941, 16.307], [3.299, 2.175, 22.087], [5.827, 9.169, 21.89], [9.661, 3.924, 22.365], [0.532, 0.424, 23.84], [10.005, 9.081, 18.14], [8.548, 9.173, 22.079], [2.068, 9.272, 17.961], [1.318, 7.332, 16.567], [4.411, 7.427, 22.378], [9.766, 8.306, 15.453], [8.228, 7.422, 23.896], [2.973, 3.924, 23.9], [9.928, 2.038, 18.103], [5.785, 3.927, 23.848], [2.009, 9.446, 14.375], [8.226, 3.924, 23.892], [1.823, 9.173, 23.473], [7.819, 9.424, 19.059], [0.531, 7.424, 23.84], [9.598, 6.394, 18.113], [9.82, 0.435, 20.213], [0.411, 5.83, 19.575], [4.515, 3.839, 20.21], [0.963, 9.406, 16.059], [0.574, 5.668, 21.884], [9.807, 7.552, 20.302], [1.825, 5.672, 23.472], [7.08, 5.674, 23.473], [7.172, 7.141, 19.414], [1.74, 7.508, 19.642], [9.026, 4.128, 13.66], [9.662, 0.425, 22.367], [3.296, 9.177, 22.087], [2.972, 0.425, 23.902], [3.297, 5.676, 22.086], [0.571, 2.172, 21.885], [8.228, 0.423, 23.895], [4.412, 0.425, 22.379], [10.274, 3.994, 20.198], [3.592, 4.111, 18.217], [0.452, 2.123, 19.789], [6.018, 5.54, 19.782], [4.413, 3.927, 22.376], [3.294, 4.003, 16.273], [0.292, 3.665, 13.121], [2.137, 5.501, 18.482], [0.573, 9.17, 21.885], [8.544, 2.173, 22.079], [1.825, 2.174, 23.472], [2.971, 7.424, 23.901], [6.114, 1.181, 16.635], [0.518, 1.803, 12.117], [2.263, 0.858, 16.482], [5.411, 1.517, 12.521], [6.149, 4.738, 15.423], [8.373, 6.204, 15.155], [8.749, 7.822, 18.865], [7.641, 10.485, 16.258], [10.264, 0.514, 16.212], [2.875, 7.256, 13.259], [7.436, 4.912, 14.095], [7.823, 8.147, 14.768], [1.717, 5.137, 12.036], [3.65, 9.448, 12.094], [3.969, 7.624, 17.083], [4.27, 5.161, 14.92], [3.158, 0.598, 18.284], [4.864, 2.333, 17.999], [1.302, 6.648, 12.899], [0.992, 2.72, 14.613], [5.081, 5.34, 18.099], [2.455, 7.329, 17.954], [5.838, 8.933, 19.598]]}, "structure_after_r2SCAN": {"cell_angstrom": [10.5, 10.5, 29.0], "elements": "O O Si O O O O O O O Si O O O Si Si O O Si Si O O Si Si O O Si O Si Si O Si Si Si Si Si O Si Si O Si O Si O O O O O Si O O O O O O Si O O O O O O O Si O O Si O O O O O O Hf Hf Hf O O O Hf O O O O O Hf O O O Hf Hf Hf O O O Hf O O O O O Hf O O O O O O O Hf O O O O Hf O Hf O O Hf Hf O O O Hf O O O O O Hf O Hf Hf Hf Hf O Hf O O O Hf O Hf O O O O O Al O O O Al Po O O O Po Po O Al O O Al Po", "tags": "1010001011010010111101101000001110001111111110101111000010000010000101112211222121112211111212222121121221212212111112122111222222211112111222211111111111111111111111", "positions_angstrom": [[8.783, 8.662, 10.008], [10.096, 2.97, 6.022], [3.402, 8.85, 13.557], [10.276, 7.886, 8.145], [8.275, 9.634, 7.501], [0.673, 5.413, 7.263], [0.213, 3.959, 10.718], [6.567, 9.819, 5.356], [1.104, 6.287, 9.689], [9.706, 10.045, 11.894], [7.968, 6.648, 6.37], [6.564, 6.464, 13.398], [10.433, 0.871, 7.566], [6.603, 4.826, 8.362], [6.738, 7.016, 11.878], [10.237, 1.318, 6.011], [4.361, 3.673, 13.622], [7.433, 4.084, 19.863], [5.77, 2.798, 13.502], [1.492, 4.944, 10.453], [8.426, 7.992, 5.515], [3.534, 2.061, 10.917], [5.134, 8.675, 16.16], [3.906, 7.888, 7.92], [5.898, 8.306, 11.394], [9.047, 0.356, 5.387], [1.273, 0.52, 8.397], [5.052, 3.951, 6.541], [8.095, 9.594, 5.888], [8.754, 8.41, 8.453], [5.892, 3.093, 10.388], [4.728, 9.261, 10.787], [3.056, 2.69, 9.523], [2.573, 0.771, 5.857], [4.541, 2.48, 6.992], [5.128, 10.182, 6.022], [0.317, 7.68, 11.912], [10.46, 0.767, 11.093], [9.51, 8.487, 11.465], [8.276, 7.639, 12.165], [6.697, 4.457, 9.986], [5.312, 0.225, 10.309], [5.14, 1.733, 10.956], [2.704, 4.257, 9.659], [0.457, 4.402, 16.704], [2.347, 10.496, 7.293], [5.29, 0.597, 20.208], [4.578, 6.407, 7.772], [9.443, 3.263, 9.952], [4.716, 8.834, 14.588], [6.41, 5.852, 10.793], [8.201, 4.123, 10.431], [7.896, 7.128, 7.94], [5.435, 1.147, 6.704], [3.135, 2.264, 6.196], [9.962, 4.317, 6.984], [6.066, 2.048, 14.906], [4.354, 2.448, 8.598], [2.32, 7.533, 7.682], [6.473, 6.124, 6.013], [8.878, 5.3, 6.26], [1.109, 0.936, 5.176], [4.09, 8.52, 9.45], [0.96, 6.769, 8.157], [9.624, 3.639, 8.43], [4.681, 8.892, 6.907], [5.628, 5.337, 7.164], [1.788, 2.01, 8.842], [3.78, 10.468, 5.098], [4.992, 7.453, 20.293], [9.376, 1.683, 10.23], [0.848, 10.441, 9.876], [6.143, 5.826, 21.885], [7.398, 2.324, 23.467], [10.554, 6.155, 16.017], [9.129, 0.48, 17.836], [8.866, 5.828, 22.072], [6.144, 2.325, 21.885], [6.106, 0.576, 23.842], [1.062, 2.496, 16.451], [6.104, 7.581, 23.841], [2.124, 0.616, 19.928], [6.881, 3.796, 12.997], [0.807, 5.799, 14.196], [0.851, 4.077, 23.833], [9.982, 7.577, 22.36], [2.32, 2.726, 18.454], [5.178, 10.182, 16.87], [7.482, 1.632, 18.361], [6.282, 2.501, 19.757], [1.032, 9.388, 19.766], [7.4, 9.323, 23.467], [6.655, 8.071, 16.244], [3.618, 2.327, 22.081], [6.146, 9.322, 21.883], [9.98, 4.077, 22.359], [0.852, 0.576, 23.834], [10.289, 9.237, 18.118], [8.868, 9.326, 22.073], [2.339, 9.402, 17.957], [1.553, 7.446, 16.553], [4.73, 7.579, 22.371], [9.937, 8.421, 15.494], [8.547, 7.575, 23.89], [3.292, 4.077, 23.893], [10.21, 2.181, 18.111], [6.104, 4.079, 23.842], [2.187, 9.523, 14.396], [8.545, 4.077, 23.885], [2.143, 9.326, 23.467], [8.111, 9.568, 19.09], [0.85, 7.576, 23.834], [9.886, 6.538, 18.106], [10.118, 0.582, 20.205], [0.694, 5.975, 19.576], [4.791, 3.989, 20.192], [1.166, 9.528, 16.094], [0.894, 5.821, 21.877], [10.096, 7.71, 20.29], [2.144, 5.824, 23.465], [7.399, 5.827, 23.466], [7.466, 7.265, 19.36], [2.02, 7.649, 19.639], [9.244, 4.128, 13.769], [9.981, 0.578, 22.361], [3.616, 9.329, 22.081], [3.292, 0.577, 23.896], [3.616, 5.828, 22.079], [0.891, 2.325, 21.879], [8.547, 0.575, 23.888], [4.732, 0.578, 22.372], [10.581, 4.137, 20.202], [3.859, 4.262, 18.188], [0.756, 2.27, 19.776], [6.301, 5.69, 19.758], [4.732, 4.079, 22.37], [3.558, 4.174, 16.241], [0.468, 3.682, 13.112], [2.406, 5.641, 18.477], [0.893, 9.322, 21.879], [8.864, 2.326, 22.073], [2.145, 2.326, 23.465], [3.29, 7.577, 23.894], [6.372, 1.305, 16.619], [0.598, 1.803, 12.121], [2.512, 0.976, 16.475], [5.56, 1.556, 12.486], [6.409, 4.737, 15.447], [8.588, 6.299, 15.095], [9.042, 7.967, 18.854], [7.892, 10.62, 16.284], [10.49, 0.661, 16.205], [3.01, 7.322, 13.241], [7.657, 4.937, 14.105], [8.057, 8.218, 14.744], [1.818, 5.185, 12.005], [3.751, 9.511, 12.086], [4.219, 7.74, 17.072], [4.582, 5.24, 14.877], [3.436, 0.754, 18.255], [5.096, 2.445, 17.984], [1.436, 6.713, 12.862], [1.298, 2.816, 14.577], [5.357, 5.481, 18.077], [2.697, 7.472, 17.932], [6.145, 9.079, 19.61]]}, "run_times": ["melt and quench of 2 cells with the learned potential PET-MAD, 64 runs (166 atoms): 2,505 to 5,119 s each on 4 vCPUs (AMD EPYC, Intel Xeon).", "r²SCAN relaxation, 127 runs (166 atoms): 404 to 3,787 s each on 16 vCPUs (AMD EPYC, Intel Xeon).", "HSE06 single point, 4 runs (166 atoms): 652 to 1,815 s each on 16 vCPUs (AMD EPYC, Intel Xeon)."]}